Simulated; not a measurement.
{"formula": "BAsO3", "space_group": "P-1", "property": "effective masses", "method": {"name": "r²SCAN+rVV10 without spin–orbit coupling or phonons, as the bare bands' conductivity masses, averaged over each edge's carriers at 300 K", "program": "The DFT code and BoltzTraP2 26.3.1", "known_error": "In our tests against HSE06 with spin–orbit coupling, r²SCAN's mean masses were 8% off for the electrons of 12 semiconductors and 13% off for the holes of nine, which were mostly too light."}, "notes": ["A carrier's mass is the harmonic mean over directions.", "The distance to the next band is the least at one k-point, among the states within 0.1 eV of the edge.", "Coordinates of k are in the reciprocal axes of the conventional cell.", "The remaining notes are on the crystal's structure and ground state.", "The gap in r²SCAN+rVV10 is typically 20 to 30% too narrow, by our tests."], "values": {"electron_mass_mₑ": 1.6, "electron_masses_by_direction_mₑ": {"at 10° from [11−1]": 1.1, "at 26° from b": 2.1, "at 8° from [101]": 2.5}, "electron_density_of_states_mass_mₑ": 2.7, "effective_density_of_conduction_states_at_300_K_per_cm3": 1.1e+20, "conduction_bottom_at": "near k = (0.42, 0.05, 0.3)", "distance_to_the_next_conduction_band_eV": 0.55, "hole_mass_mₑ": 2.1, "hole_masses_by_direction_mₑ": {"at 12° from the normal to the ac plane": 1.4, "at 15° from the normal to the bc plane": 1.6, "at 12° from c": 10}, "hole_density_of_states_mass_mₑ": 5.0, "effective_density_of_valence_states_at_300_K_per_cm3": 2.8e+20, "valence_top_at": "near k = (−0.02, 0.43, 0.21)", "distance_to_the_next_valence_band_eV": 0.4}, "structure": {"cell": {"a": 4.592, "b": 4.781, "c": 5.868, "alpha": 82.52, "beta": 75.18, "gamma": 87.81}, "sites": [["B", "2i", 0.2062, 0.0171, 0.2176], ["As", "2i", 0.2925, 0.3212, 0.7677], ["O", "2i", 0.0134, 0.7991, 0.3297], ["O", "2i", 0.1164, 0.2457, 0.0822], ["O", "2i", 0.497, 0.0069, 0.2392]], "relaxed_in": "r²SCAN+rVV10", "starting_structure": "a calculated one from the Alexandria database"}, "ground_state": {"method": "r²SCAN+rVV10", "program": "dft", "energy_above_hull_meV_per_atom": 59, "magnetic_order": "none"}, "notes_on_the_results": {"notes": ["The remaining notes are on the crystal's structure and ground state.", "Another structure of this formula, one from OQMD in space group P2_1/c, whose strongest bonds, judged by their lengths, form layers, lies 15 meV per atom below the crystal."]}, "run_times": {"this_property": ["r²SCAN+rVV10 single point with band energies, 5 runs (10 atoms, 75 k-points): from 6 s (bands at 242 k-points) to 8 s (bands at 320 k-points) on 16 vCPUs (AMD EPYC), summing to 34 s.", "r²SCAN+rVV10 single point with band energies (10 atoms, 75 k-points, bands at 2 k-points): 8 s on 4 vCPUs (AMD EPYC).", "BoltzTraP2, band interpolation and Boltzmann transport (10 atoms, 3 bands, 746 irreducible k-points): 16 s on 4 vCPUs (AMD EPYC).", "Together these used 11 vCPU-minutes."]}}